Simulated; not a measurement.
{"formula": "Sc2CrB6", "space_group": "Pbam", "property": "optical response and colour of a metal", "method": {"name": "r²SCAN", "program": "dft", "known_error": "In our tests on 21 metals, its reflectance near 633 nm missed the measured one by 4 percentage points in the median, but by 19 to 28 in copper, TiN and AuAl₂, and in an earlier test by 38 in VN."}, "notes": ["The spectrum is that of independent particles, without local fields or spin–orbit coupling. The free electrons' damping isn't calculated, but taken as 0.1 eV. The transitions between bands are smeared by 0.1 eV, and their lifetimes, which would smooth peaks and dips, are left out.", "A reflectance is a flat surface's at normal incidence, and the colour is that of its mirror reflection in daylight. They and ε are means over polarisations. The film is free-standing and has that mean ε, and the sunlight is AM1.5G. The sphere is far smaller than the wavelength, and a value for a range is a mean over photon energy.", "These are the figures of the magnetic order that is given, and can change much with that order. The plasma energy and colour can be far off if the moments are false. Its magnetic order, with its orbitals, has less symmetry than the structure, and so adds to any difference between polarisations. Domains, or warmth, would average that part out.", "The lowest plasmon is taken as the first energy at which ε₁ rises through zero with an ε₂ under 2, or under 5 if that zero is sharp. The strongest peak of energy loss can lie far higher. Over 8 eV ε₁ often grazes zero, so the plasmon can be many eV wide, and another zero could have counted. Its energy hasn't been tested against measurement.", "The remaining notes are on the crystal's structure and ground state.", "r²SCAN puts the magnetic metals Cr, Fe and Co too low in energy beside many of their compounds, so one that has been made can seem unstable, most of all where that element is among its competing phases.", "r²SCAN can give a metal moments that are too large, or that the real one lacks, and can choose the wrong order."], "caution": "The crystal's structure or ground state is in some doubt; see the notes after the results.", "values": {"unscreened_plasma_energy_of_free_electrons_eV": 1.82, "least_unscreened_plasma_energy_over_polarisations_eV": 1.0, "polarisation_of_plasmon_and_onset": "along c", "lowest_plasmon_eV": 21.31, "interband_onset_eV": null, "reflectance_percent": {"450 nm": 46, "550 nm": 45, "633 nm": 46, "650 nm": 46}, "permittivity_at_633_nm": {"ε1": 6.6, "ε2": 16}, "interband_ε2": {"0.5 eV": 40, "0.75 eV": 22, "1 eV": 23, "1.25 eV": 22, "1.5 eV": 19, "2 eV": 16, "3 eV": 15, "5 eV": 8.1}, "colour_CIELAB": {"L*": 73, "a*": 1, "b*": -1, "C*": 2}, "sunlight_absorbed_by_an_opaque_piece_percent": 51, "daylight_through_a_10_nm_film_percent": 28, "width_of_hyperbolic_range_eV": 0.0, "absorption_of_a_small_sphere_in_water_um2_per_um3": {"400 to 700 nm": 13, "700 to 1350 nm": 5.4}, "mean_interband_ε2_from_800_to_2500_nm": 24}, "structure": {"cell": {"a": 8.892, "b": 11.168, "c": 3.38}, "sites": [["Sc", "4g", 0.0572, 0.1299, 0], ["Sc", "4g", 0.1779, 0.4146, 0], ["Cr", "4g", 0.1405, 0.6804, 0], ["B", "4h", 0.0197, 0.2884, 0.5], ["B", "4h", 0.0533, 0.5653, 0.5], ["B", "4h", 0.0991, 0.9727, 0.5], ["B", "4h", 0.1306, 0.8172, 0.5], ["B", "4h", 0.2056, 0.237, 0.5], ["B", "4h", 0.2485, 0.0796, 0.5]], "relaxed_in": "r²SCAN", "starting_structure": "a measured one from the Crystallography Open Database"}, "ground_state": {"method": "r²SCAN", "program": "dft", "energy_above_hull_meV_per_atom": 1, "magnetic_order": "antiferromagnetic", "kind_of_order_is_decided_in_this_method": false}, "notes_on_the_results": {"notes": ["The free electrons' plasma energy is 1.82 eV (1.1 along a, 1.0 along b and 2.8 along c). The plasmon is given for light polarised along c, where the crystal conducts best. That polarisation's ε₁ first rises through zero at 0.89 eV, but with an ε₂ of 19 that is too damped to count as a plasmon. The lowest zero that is sharp, or has little loss, is the plasmon at 21.31 eV.", "For light polarised along c, the ε₂ of the transitions between bands is already over 1 at 0.3 eV, the lowest energy that is looked at, so no onset is given. A clear window, in which it stays under 1 just above the plasmon, is looked for only where the plasmon lies under 5 eV.", "At 633 nm, depending on the polarisation, it reflects 50% along a, 46% along b and 41% along c, a contrast of 9 points.", "The absorption of a small sphere of it in water has no strong, clear peak between 0.5 and 5 eV, but rises to 53 μm² per μm³ by 5 eV. The sphere's plasmon needs ε₁ near −3.5 and a small ε₂.", "From 4.46 eV to 6.41 eV, ε₁ is negative for one polarisation and positive for another, and that is the widest of several such stretches. But to count as hyperbolic it has to be larger in size than ε₂ in both, and no such range is 0.05 eV wide. Within that stretch it comes nearest at 5.16 eV, where ε is 0.74 + 7.1i along a, 1.2 + 7.1i along b and −1.0 + 9.2i along c.", "The remaining notes are on the crystal's structure and ground state.", "The magnetic order is undecided, since the lowest states are too close to rank with confidence."]}, "run_times": {"this_property": ["r²SCAN single point with independent-particle optics (72 atoms, 144 k-points, 350 empty bands, spin-polarised): 6.5 h on 32 vCPUs (AMD EPYC)."]}}